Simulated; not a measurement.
{"formula": "LaAlO3", "space_group": "R-3c", "property": "the elastic constants, and the bulk, shear and Young's moduli", "method": {"name": "small strains, starting from the crystal as relaxed in PBEsol", "program": "our DFT code", "run_in": "PBEsol", "as_run": ["Our DFT code strained the relaxed crystal, in PBEsol."], "in_general": "The cell is strained slightly along each independent direction, its atoms are relaxed, and the elastic constants are read from the stresses, in the ground state's own method and magnetic order. The moduli are Hill's means for a dense polycrystal at 0 K. They say how a perfect crystal gives at first, and nothing of when it yields or breaks. Our DFT code, VASP or ABINIT gives the forces and stresses, and our own scripts fit the constants to them. Outside our DFT code they also relax the atoms, and they correct VASP's stress for its cutoff."}, "notes": ["Our DFT code strained the relaxed crystal, in PBEsol."], "caution": "Some of these results are doubtful; see the notes after them.", "structure": {"cell": {"a": 5.353, "c": 13.049}, "sites": [["La", "6a", 0, 0, 0.25], ["Al", "6b", 0, 0, 0], ["O", "18e", 0.4641, 0, 0.25]], "relaxed_in": "PBEsol", "starting_structure": "a measured one from the Crystallography Open Database"}, "values": {"bulk_modulus_in_GPa": null, "shear_modulus_in_GPa": null, "Young's_modulus_in_GPa": null}, "notes_on_the_results": {"notes": ["Stiffness: no reliable result. Two cells with opposite strains lie on average 0.04 meV per atom lower than they would if their stress were linear in the strain, so the stresses give no reliable elastic constants. That happens where the atoms are about to shift off their places, and any strain of that kind tips them.", "A linear fit to the stresses all the same gives, in GPa, C₁₁ = 324, C₁₂ = 151, C₁₃ = 105, C₃₃ = 385, C₄₄ = 114, C₁₄ = 55.0 (atoms relaxed under strains of about 1%, x along a and y in the plane of a and b). Hill's mean of those gives a bulk modulus of 195 GPa and a shear modulus of 91.5 GPa. These numbers may be far off, and don't count as results."]}, "run_times": {"this_calculation": ["Our DFT code, PBEsol relaxation in a fixed cell for the elastic constants, 5 runs (10 atoms, 6×6×6 k-mesh): from 3 s (1 step) to 16 s (7 steps) on 4 vCPUs (AMD EPYC), summing to 61 s."]}}